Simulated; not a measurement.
{"formula": "HfMn2B2", "space_group": "I4/mmm", "property": "altermagnetism and spin splitting", "method": {"name": "r²SCAN", "program": "dft", "known_error": "Its classing of a given order agreed with a second analysis for all 137 antiferromagnets in our tests, so it is as sure as the calculated order and structure."}, "notes": ["In the calculated order, spins are opposed in all of the Mn–Mn pairs at 2.44 Å and in none at 3.45 Å. The real crystal's pattern can be another.", "The values leave out spin–orbit coupling.", "The remaining notes are on the crystal's structure and ground state.", "r²SCAN can give a metal moments that are too large, or that the real one lacks, and can choose the wrong order."], "structure": {"cell": {"a": 3.452, "c": 9.153}, "sites": [["Hf", "2a", 0, 0, 0], ["Mn", "4d", 0, 0.5, 0.25], ["B", "4e", 0, 0, 0.4013]], "relaxed_in": "r²SCAN", "starting_structure": "a calculated one from the Open Quantum Materials Database"}, "values": {"is_altermagnet": false, "largest_spin_moment_within_a_sphere_μB": 2.33}, "ground_state": {"method": "r²SCAN", "program": "dft", "energy_above_hull_meV_per_atom": 103, "magnetic_order": "antiferromagnetic"}, "notes_on_the_results": {"notes": ["It isn't an altermagnet, since an inversion takes one spin's atoms to the other's, which makes the two spins' bands the same at every k-point. None of the orders that were searched is one."]}}